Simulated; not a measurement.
{"material": "Ge/Al₀.₅Ga₀.₅As on Ge(110)", "family": "junctions between semiconductors of different families", "design": {"substrate": "Ge", "face": "110", "first": "Ge", "second": "Al0.5Ga0.5As"}, "junction": "Ge/Al₀.₅Ga₀.₅As on Ge(110)", "substrate": "Ge", "face": "110", "method": "VASP. Each layer is strained to the substrate's lattice and relaxed in r²SCAN+rVV10. Its band edges are HSE06's, plus the shift that spin–orbit coupling gives the valence edge in r²SCAN. A superlattice of the two, relaxed in r²SCAN, lines them up. An alloy's conduction edge is the centre of its lowest unfolded valley. Its valence edge comes from the centre of its cell's three top levels, split again by the standard three-band formula, with its parents' calculated splitting under this strain and the cell's own strength of spin–orbit coupling.", "check_against_measurements": {"summary": "Against 14 measured junctions between families, the barrier for holes missed by 0.38 eV on average and by up to 0.75. Ten have germanium or its tin alloy as one side, six of them from one laboratory, and all ten steps came out too large in size. Only two join a III–V to a II–VI, and both came out about 0.2 eV too small. The other two, with silicon and copper chloride, came out 0.6 eV too small, and silicon-rich layers were left out of these rules after that was seen. Ten were measured on (001), where the offset depends on the interface's make-up, and all were calculated on (110). Barriers for electrons missed by 0.34 on average, their changes were no better than predicting none, and the gaps weren't scored.", "properties": {"barrier for holes": {"bar": "missed, with values 0.38 eV off on average against a bar of 0.34, though its error in a change is 0.17 where predicting no change has 0.49", "least_change_taken_as_resolved": "0.65 eV"}}, "failed": {"barrier for electrons": "an error in a change of 0.34 eV, against a bar of 0.17 and 0.33 for predicting no change"}}, "limits": "The atoms are at rest and the interfaces abrupt. Each layer is taken as coherent and uniform, whether or not it could be grown so. This method's gaps are mostly too small, by up to about 0.3 eV in cubic III–V compounds, 0.5 in cubic II–VI ones and 0.9 in ZnO, so it can close a narrow gap that is really open. Real interfaces between families mix and dope each other, which is left out. Against the centre of the top levels in cells of 256 atoms, in r²SCAN without spin–orbit coupling, an alloy's valence edge was mostly within 0.04 eV, but up to 0.12 too low in alloys of very unlike anions, whose highest, partly localised level lay up to 0.18 above it. The small cell also mixes the valleys, so the conduction edge can lie 0.3 eV above the cell's lowest level, and is then uncertain by about 0.1.", "definition": "A barrier is the step in energy that a carrier meets in passing from the first layer into the second, as the mean of the superlattice's two interfaces. For electrons it is the second layer's conduction edge less the first's, and for holes the first layer's valence edge less the second's.", "barriers_eV": {"HSE06": {"electrons": 0.311, "holes": 0.917}, "HSE06 with spin–orbit coupling": {"electrons": 0.311, "holes": 0.913}}, "alignment_as_calculated": "of type I, with both carriers in the first layer, though its smaller barrier is near enough to zero for the method's error to change the type", "first_layer": {"material": "Ge", "cell": "four atoms", "unstrained_a_by_Vegards_law_A": 5.65, "mean_strain_in_plane_percent": 0.0, "strain_along_growth_axis_percent": -0.0, "mean_tensile_stress_in_plane_GPa": -0.1, "mean_bond_lengths_A": {"Ge–Ge": 2.447}, "band_gap_eV": {"HSE06": 0.812, "HSE06 with spin–orbit coupling": 0.716}, "HSE06_valleys_above_conduction_edge_eV": {"L": [-0.0, -0.0, 0.0, 0.0], "Γ": [0.09], "Δ": [0.24, 0.24, 0.24], "X": [0.44, 0.44, 0.44]}, "r2SCAN_splitting_of_top_two_valence_bands_eV": 0.0, "structure_before_relaxing": {"cell_A": [[3.995, 0.0, 0.0], [0.0, 5.65, 0.0], [0.0, 0.0, 3.995]], "symbols": ["Ge", "Ge", "Ge", "Ge"], "positions_A": [[0.0, 0.0, 0.999], [0.0, 1.412, 2.996], [1.998, 2.825, 2.996], [1.998, 4.238, 0.999]]}, "structure_after_relaxing": {"cell_A": [[3.995, 0.0, 0.0], [0.0, 5.65, 0.0], [0.0, 0.0, 3.995]], "symbols": ["Ge", "Ge", "Ge", "Ge"], "positions_A": [[0.0, 0.0, 0.999], [0.0, 1.412, 2.996], [1.998, 2.825, 2.996], [1.998, 4.238, 0.999]]}}, "second_layer": {"material": "Al0.5Ga0.5As", "cell": "one special quasirandom structure of 32 atoms", "unstrained_a_by_Vegards_law_A": 5.658, "mean_strain_in_plane_percent": -0.14, "strain_along_growth_axis_percent": 0.09, "mean_tensile_stress_in_plane_GPa": -0.3, "mean_bond_lengths_A": {"Al–As": 2.448, "Ga–As": 2.449}, "band_gap_eV": {"HSE06": 2.041, "HSE06 with spin–orbit coupling": 1.941}, "HSE06_valleys_above_conduction_edge_eV": {"X": [0.02, 0.02, 0.0], "Δ": [0.09, 0.09, 0.07], "Γ": [0.08], "L": [0.23, 0.23, 0.21, 0.21]}, "splitting_of_top_two_valence_bands_from_its_parents_under_this_strain_eV": 0.012, "small_cells_own_highest_level_above_the_valence_edge_eV": -0.002, "structure_before_relaxing": {"cell_A": [[7.99, 0.0, 0.0], [0.0, 11.3, 0.0], [0.0, 0.0, 8.008]], "symbols": ["Al", "As", "Al", "As", "Ga", "As", "Al", "As", "Al", "As", "Al", "As", "Al", "As", "Ga", "As", "Ga", "As", "Al", "As", "Ga", "As", "Ga", "As", "Al", "As", "Ga", "As", "Ga", "As", "Ga", "As"], "positions_A": [[0.0, 0.0, 1.001], [0.0, 1.412, 3.003], [1.998, 2.825, 3.003], [1.998, 4.238, 1.001], [0.0, 0.0, 5.005], [0.0, 1.412, 7.007], [1.998, 2.825, 7.007], [1.998, 4.238, 5.005], [0.0, 5.65, 1.001], [0.0, 7.062, 3.003], [1.998, 8.475, 3.003], [1.998, 9.888, 1.001], [0.0, 5.65, 5.005], [0.0, 7.062, 7.007], [1.998, 8.475, 7.007], [1.998, 9.888, 5.005], [3.995, 0.0, 1.001], [3.995, 1.412, 3.003], [5.993, 2.825, 3.003], [5.993, 4.238, 1.001], [3.995, 0.0, 5.005], [3.995, 1.412, 7.007], [5.993, 2.825, 7.007], [5.993, 4.238, 5.005], [3.995, 5.65, 1.001], [3.995, 7.062, 3.003], [5.993, 8.475, 3.003], [5.993, 9.888, 1.001], [3.995, 5.65, 5.005], [3.995, 7.062, 7.007], [5.993, 8.475, 7.007], [5.993, 9.888, 5.005]]}, "structure_after_relaxing": {"cell_A": [[7.99, 0.0, 0.0], [0.0, 11.3, 0.0], [0.0, 0.0, 8.009]], "symbols": ["Al", "As", "Al", "As", "Ga", "As", "Al", "As", "Al", "As", "Al", "As", "Al", "As", "Ga", "As", "Ga", "As", "Al", "As", "Ga", "As", "Ga", "As", "Al", "As", "Ga", "As", "Ga", "As", "Ga", "As"], "positions_A": [[-0.0, -0.0, 1.0], [0.0, 1.411, 3.003], [1.998, 2.824, 3.005], [1.997, 4.237, 1.002], [-0.001, -0.0, 5.007], [0.001, 1.412, 7.008], [1.998, 2.828, 7.007], [1.997, 4.238, 5.005], [-0.001, 5.653, 1.0], [0.001, 7.063, 3.003], [1.998, 8.477, 3.004], [1.997, 9.887, 1.001], [-0.001, 5.656, 5.007], [-0.0, 7.063, 7.008], [1.999, 8.479, 7.006], [1.998, 9.888, 5.005], [3.997, -0.003, 1.0], [3.995, 1.41, 3.003], [5.992, 2.821, 3.004], [5.993, 4.236, 1.002], [3.996, -0.001, 5.007], [3.994, 1.411, 7.008], [5.991, 2.823, 7.006], [5.994, 4.237, 5.004], [3.996, 5.649, 1.001], [3.994, 7.061, 3.003], [5.991, 8.476, 3.004], [5.994, 9.886, 1.001], [3.997, 5.653, 5.007], [3.995, 7.062, 7.009], [5.991, 8.478, 7.007], [5.992, 9.887, 5.006]]}}, "superlattice_before_relaxing": {"cell_A": [[7.99, 0.0, 0.0], [0.0, 11.3, 0.0], [0.0, 0.0, 31.999]], "symbols": ["Ge", "Ge", "Ge", "Ge", "Ge", "Ge", "Ge", "Ge", "Ge", "Ge", "Ge", "Ge", "Ge", "Ge", "Ge", "Ge", "Ge", "Ge", "Ge", "Ge", "Ge", "Ge", "Ge", "Ge", "Ge", "Ge", "Ge", "Ge", "Ge", "Ge", "Ge", "Ge", "Ge", "Ge", "Ge", "Ge", "Ge", "Ge", "Ge", "Ge", "Ge", "Ge", "Ge", "Ge", "Ge", "Ge", "Ge", "Ge", "Ge", "Ge", "Ge", "Ge", "Ge", "Ge", "Ge", "Ge", "Ge", "Ge", "Ge", "Ge", "Ge", "Ge", "Ge", "Ge", "Al", "As", "Al", "As", "Ga", "As", "Al", "As", "Al", "As", "Al", "As", "Al", "As", "Ga", "As", "Ga", "As", "Al", "As", "Ga", "As", "Ga", "As", "Al", "As", "Ga", "As", "Ga", "As", "Ga", "As", "Al", "As", "Al", "As", "Ga", "As", "Al", "As", "Al", "As", "Al", "As", "Al", "As", "Ga", "As", "Ga", "As", "Al", "As", "Ga", "As", "Ga", "As", "Al", "As", "Ga", "As", "Ga", "As", "Ga", "As"], "positions_A": [[7.99, 0.0, 0.999], [7.99, 1.412, 2.996], [1.998, 2.825, 2.996], [1.998, 4.238, 0.999], [7.99, 0.0, 4.994], [7.99, 1.412, 6.992], [1.998, 2.825, 6.992], [1.998, 4.238, 4.994], [7.99, 0.0, 8.989], [7.99, 1.412, 10.987], [1.998, 2.825, 10.987], [1.998, 4.238, 8.989], [7.99, 0.0, 12.984], [7.99, 1.412, 14.982], [1.998, 2.825, 14.982], [1.998, 4.238, 12.984], [7.99, 5.65, 0.999], [7.99, 7.062, 2.996], [1.998, 8.475, 2.996], [1.998, 9.888, 0.999], [7.99, 5.65, 4.994], [7.99, 7.062, 6.992], [1.998, 8.475, 6.992], [1.998, 9.888, 4.994], [7.99, 5.65, 8.989], [7.99, 7.062, 10.987], [1.998, 8.475, 10.987], [1.998, 9.888, 8.989], [7.99, 5.65, 12.984], [7.99, 7.062, 14.982], [1.998, 8.475, 14.982], [1.998, 9.888, 12.984], [3.995, 0.0, 0.999], [3.995, 1.412, 2.996], [5.993, 2.825, 2.996], [5.993, 4.238, 0.999], [3.995, 0.0, 4.994], [3.995, 1.412, 6.992], [5.993, 2.825, 6.992], [5.993, 4.238, 4.994], [3.995, 0.0, 8.989], [3.995, 1.412, 10.987], [5.993, 2.825, 10.987], [5.993, 4.238, 8.989], [3.995, 0.0, 12.984], [3.995, 1.412, 14.982], [5.993, 2.825, 14.982], [5.993, 4.238, 12.984], [3.995, 5.65, 0.999], [3.995, 7.062, 2.996], [5.993, 8.475, 2.996], [5.993, 9.888, 0.999], [3.995, 5.65, 4.994], [3.995, 7.062, 6.992], [5.993, 8.475, 6.992], [5.993, 9.888, 4.994], [3.995, 5.65, 8.989], [3.995, 7.062, 10.987], [5.993, 8.475, 10.987], [5.993, 9.888, 8.989], [3.995, 5.65, 12.984], [3.995, 7.062, 14.982], [5.993, 8.475, 14.982], [5.993, 9.888, 12.984], [7.99, 11.3, 16.981], [0.0, 1.411, 18.984], [1.998, 2.824, 18.985], [1.997, 4.237, 16.982], [7.989, 11.3, 20.988], [0.001, 1.412, 22.989], [1.998, 2.828, 22.987], [1.997, 4.238, 20.986], [7.989, 5.653, 16.981], [0.001, 7.063, 18.984], [1.998, 8.477, 18.984], [1.997, 9.887, 16.982], [7.99, 5.656, 20.987], [7.99, 7.063, 22.989], [1.999, 8.479, 22.987], [1.998, 9.888, 20.986], [3.997, 11.297, 16.98], [3.995, 1.41, 18.984], [5.992, 2.821, 18.985], [5.993, 4.236, 16.982], [3.996, 11.299, 20.988], [3.994, 1.411, 22.988], [5.991, 2.823, 22.986], [5.994, 4.237, 20.985], [3.996, 5.649, 16.982], [3.994, 7.061, 18.983], [5.991, 8.476, 18.985], [5.994, 9.886, 16.982], [3.997, 5.653, 20.988], [3.995, 7.062, 22.99], [5.991, 8.478, 22.987], [5.992, 9.887, 20.986], [7.99, 11.3, 24.99], [0.0, 1.411, 26.993], [1.998, 2.824, 26.994], [1.997, 4.237, 24.991], [7.989, 11.3, 28.997], [0.001, 1.412, 30.998], [1.998, 2.828, 30.996], [1.997, 4.238, 28.995], [7.989, 5.653, 24.99], [0.001, 7.063, 26.993], [1.998, 8.477, 26.993], [1.997, 9.887, 24.991], [7.99, 5.656, 28.996], [7.99, 7.063, 30.998], [1.999, 8.479, 30.996], [1.998, 9.888, 28.995], [3.997, 11.297, 24.989], [3.995, 1.41, 26.993], [5.992, 2.821, 26.994], [5.993, 4.236, 24.991], [3.996, 11.299, 28.997], [3.994, 1.411, 30.997], [5.991, 2.823, 30.995], [5.994, 4.237, 28.994], [3.996, 5.649, 24.991], [3.994, 7.061, 26.992], [5.991, 8.476, 26.994], [5.994, 9.886, 24.991], [3.997, 5.653, 28.997], [3.995, 7.062, 30.999], [5.991, 8.478, 30.996], [5.992, 9.887, 28.995]]}, "superlattice_after_relaxing": {"cell_A": [[7.99, 0.0, 0.0], [0.0, 11.3, 0.0], [0.0, 0.0, 31.999]], "symbols": ["Ge", "Ge", "Ge", "Ge", "Ge", "Ge", "Ge", "Ge", "Ge", "Ge", "Ge", "Ge", "Ge", "Ge", "Ge", "Ge", "Ge", "Ge", "Ge", "Ge", "Ge", "Ge", "Ge", "Ge", "Ge", "Ge", "Ge", "Ge", "Ge", "Ge", "Ge", "Ge", "Ge", "Ge", "Ge", "Ge", "Ge", "Ge", "Ge", "Ge", "Ge", "Ge", "Ge", "Ge", "Ge", "Ge", "Ge", "Ge", "Ge", "Ge", "Ge", "Ge", "Ge", "Ge", "Ge", "Ge", "Ge", "Ge", "Ge", "Ge", "Ge", "Ge", "Ge", "Ge", "Al", "As", "Al", "As", "Ga", "As", "Al", "As", "Al", "As", "Al", "As", "Al", "As", "Ga", "As", "Ga", "As", "Al", "As", "Ga", "As", "Ga", "As", "Al", "As", "Ga", "As", "Ga", "As", "Ga", "As", "Al", "As", "Al", "As", "Ga", "As", "Al", "As", "Al", "As", "Al", "As", "Al", "As", "Ga", "As", "Ga", "As", "Al", "As", "Ga", "As", "Ga", "As", "Al", "As", "Ga", "As", "Ga", "As", "Ga", "As"], "positions_A": [[7.99, 0.024, 1.027], [7.992, 1.505, 2.984], [1.998, 2.923, 2.997], [1.998, 4.26, 0.955], [7.991, 0.081, 4.981], [7.991, 1.492, 6.983], [1.998, 2.905, 6.999], [1.997, 4.316, 5.002], [7.99, 0.081, 8.982], [7.99, 1.494, 10.978], [1.997, 2.907, 10.998], [1.998, 4.318, 8.997], [7.99, 0.097, 12.979], [7.989, 1.433, 15.022], [1.993, 2.846, 14.941], [1.998, 4.334, 12.993], [7.995, 5.675, 1.032], [7.989, 7.153, 2.986], [1.998, 8.565, 2.999], [1.999, 9.916, 0.965], [7.99, 5.73, 4.983], [7.99, 7.141, 6.984], [1.997, 8.555, 6.997], [1.997, 9.967, 5.0], [7.99, 5.731, 8.983], [7.99, 7.142, 10.98], [1.997, 8.556, 10.998], [1.997, 9.967, 8.997], [7.99, 5.747, 12.983], [7.99, 7.088, 15.022], [1.998, 8.496, 14.939], [1.995, 9.982, 12.993], [3.996, 0.026, 1.028], [3.993, 1.505, 2.985], [5.993, 2.916, 2.998], [5.993, 4.269, 0.967], [3.995, 0.081, 4.982], [3.995, 1.492, 6.984], [5.993, 2.905, 6.998], [5.993, 4.317, 5.0], [3.995, 0.08, 8.983], [3.995, 1.494, 10.98], [5.992, 2.907, 10.998], [5.992, 4.318, 8.996], [3.995, 0.09, 12.978], [3.995, 1.441, 15.011], [5.997, 2.846, 14.939], [5.991, 4.334, 12.992], [3.991, 5.675, 1.029], [3.996, 7.153, 2.984], [5.993, 8.566, 3.001], [5.992, 9.916, 0.966], [3.995, 5.73, 4.982], [3.995, 7.142, 6.983], [5.993, 8.555, 6.998], [5.993, 9.969, 5.001], [3.995, 5.731, 8.982], [3.995, 7.144, 10.979], [5.993, 8.556, 10.998], [5.993, 9.967, 8.997], [3.995, 5.748, 12.982], [3.995, 7.088, 15.022], [5.992, 8.497, 14.941], [5.995, 9.982, 12.994], [7.993, 11.256, 16.989], [0.0, 1.33, 19.012], [2.0, 2.732, 18.996], [1.997, 4.181, 17.01], [7.99, 11.222, 21.009], [0.002, 1.339, 23.001], [1.998, 2.755, 22.983], [1.996, 4.163, 20.983], [7.989, 5.61, 16.987], [0.002, 6.982, 19.011], [2.0, 8.391, 18.99], [2.004, 9.836, 17.004], [7.99, 5.579, 21.006], [7.991, 6.988, 23.0], [1.999, 8.405, 22.982], [1.998, 9.812, 20.982], [3.995, 11.277, 16.958], [3.995, 1.327, 19.005], [5.99, 2.73, 18.996], [5.994, 4.18, 17.009], [3.997, 11.223, 21.002], [3.993, 1.339, 22.996], [5.991, 2.748, 22.982], [5.996, 4.163, 20.983], [3.997, 5.605, 16.986], [3.993, 6.978, 19.011], [5.989, 8.391, 18.988], [5.988, 9.839, 17.003], [3.998, 5.576, 21.009], [3.995, 6.988, 23.003], [5.991, 8.402, 22.981], [5.992, 9.811, 20.984], [7.991, 11.224, 24.994], [-0.0, 1.335, 26.993], [1.998, 2.744, 26.975], [1.997, 4.163, 24.981], [7.988, 11.207, 28.988], [-0.005, 1.365, 30.966], [1.999, 2.784, 30.987], [1.995, 4.157, 28.965], [7.989, 5.576, 24.996], [0.001, 6.986, 26.997], [1.998, 8.398, 26.978], [1.996, 9.811, 24.982], [7.987, 5.568, 28.992], [7.991, 7.018, 30.974], [1.997, 8.455, 31.021], [1.998, 9.801, 28.973], [3.997, 11.221, 24.989], [3.995, 1.335, 26.991], [5.992, 2.743, 26.979], [5.994, 4.161, 24.984], [3.998, 11.208, 28.985], [4.001, 1.364, 30.966], [5.991, 2.804, 31.021], [5.996, 4.152, 28.973], [3.997, 5.57, 24.996], [3.994, 6.984, 26.994], [5.99, 8.398, 26.976], [5.995, 9.812, 24.979], [4.0, 5.565, 28.994], [3.994, 7.02, 30.973], [5.993, 8.451, 31.021], [5.992, 9.797, 28.974]]}, "run_times": ["r²SCAN+rVV10 relaxation of a strained layer in VASP, 2 runs (4 to 32 atoms): 65 to 560 s each on 16 vCPUs (Intel Xeon).", "r²SCAN and HSE06 levels of a strained layer in VASP, 2 runs (4 to 32 atoms): 246 to 733 s each on 16 vCPUs (AMD EPYC, Intel Xeon).", "r²SCAN levels of a strained layer, without and with spin–orbit coupling, in VASP, 2 runs (4 to 32 atoms): 62 to 337 s each on 16 vCPUs (AMD EPYC, Intel Xeon).", "r²SCAN relaxation of the superlattice in VASP (128 atoms): 2,122 s on 60 vCPUs (Intel Xeon)."]}